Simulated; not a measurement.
{"fragment": "SiI", "formula": "SiI", "face": "NiSi(010)", "about": "Part of a network of reactions for the thermal atomic layer deposition of NiSi on itself. The slab was cut from the crystal at rev-vdW-DF2's lattice (a = 5.156, b = 3.364, c = 5.600 Å), and is 6.7 Å thick, with its lowest 40% of atoms held and Ni and Si outermost. In rev-vdW-DF2 its surface energy is 16% above that of the lowest face that was tried, (111), at chemical potentials midway between those of the film's equilibria with its two neighbouring solids. In rev-vdW-DF2's tests of this slab with Cl, CO and an adatom, a finer k-mesh than the energies' moved an energy of adsorption by up to 0.01 eV (0.9%), a wider cell (where the site was the same) by 0.05 eV (3.9%), and more held layers by 0.03 eV (2.3%), where the percentages are of those energies' mean size. Large adsorbates in the wide cell also shift the top atoms sideways, by up to 0.5 Å, which those tests don't cover. ", "method": "Plane-wave PAW DFT. rev-vdW-DF2 made the structures and vibrations, from starts that learned potentials proposed, and r²SCAN+rVV10, optB88-vdW and RPBE are single points on those structures. optB88-vdW is close kin to rev-vdW-DF2, so their agreement shows little, and RPBE has no dispersion, so it binds large fragments too weakly. A star marks what is adsorbed. Each fragment is alone in its cell on a clean face, where a film that grows is crowded and rough. Energies are electronic, with no zero-point energy unless they say so. The slab is Ni40Si40, with its lowest 32 atoms held, in a cell of 1.16 nm² by 22.5 Å, with a dipole correction. Its k-mesh is 2×2 shifted for structures and 3×3 shifted for energies, which are extrapolated from a Gaussian smearing of 0.2 eV. Each energy had a search for lower electronic states. rev-vdW-DF2's also tested for a magnet, and the other methods have spin only where it found one. Free molecules and solids were relaxed in rev-vdW-DF2 too, in cells and meshes of their own, and each method has one cutoff for them and the slab. Atoms count as bonded within 1.22 times the sum of their covalent radii plus 0.1 Å, and hollows of different stacking aren't told apart. Wavenumbers are with the slab held still, so by the reduced mass the stretch of a bond to one of its atoms is too low, by up to about half where that atom is much the lighter.", "search": "The learned potential PET-MAD relaxed 40 starts, which were made by docking it at random sites. It then tried 16 changes to the lowest. Another learned potential relaxed 48 more starts. DFT relaxed 5 of the proposed structures.", "known_errors": ["Against 9 binding energies of H, O and small molecules on Ru, Rh and Ir, derived from measurements, the mean absolute error was 0.33 eV (29% of the mean size) in rev-vdW-DF2, 0.49 (43%) in r²SCAN+rVV10, 0.33 (29%) in optB88-vdW and 0.29 (25%) in RPBE. In rev-vdW-DF2, all of them were too strong. RPBE's error is mostly that of NH₃ and two alkanes, which it binds too weakly or not at all. In rev-vdW-DF2, 7 differences between them of over 0.2 eV (0.61 on average) were 25% off, and 100% had the right sign. So rev-vdW-DF2 missed our pass mark (0.2 eV and 25%, with differences under 50% off and 85% right in sign). Trends between faces are barely tested. No measured case had a halogen, a precursor or a large ligand, or was on Mo or a compound.", "A random 75 early fragments were searched again, about three times as hard and from another seed. In rev-vdW-DF2 that found a state over 0.1 eV lower (3% of a mean formation energy) in 6 of them, by at most 0.8 eV. The larger ones among them had had about 50 to 65 starts on PET-MAD, where later ones have 112."], "first_starts_that_became_something_else_on_PET-MAD": {"I* + Si*": 14}, "formation_energy_eV": {"reaction": "SiH4(g) + HI(g) → SiI* + 2.5 H2(g)", "rev-vdW-DF2": -1.9, "r²SCAN+rVV10": -1.97, "optB88-vdW": -1.83, "RPBE": -1.45, "range": "0.52 eV, 29% of their mean size (0.14 eV without RPBE)", "signs": "agree"}, "in_rev-vdW-DF2": {"bonded": "Si to 2 Ni and 2 Si", "bonds_to_the_slab_Å": {"Si1–Ni(s)": [2.29, 2.55], "Si1–Si(s)": [2.41, 2.48]}, "own_bonds_Å": {"Si1–I2": 2.48}, "bader_charge_e": 0.1, "bader_charges_e": {"Si1": 0.55, "I2": -0.45}, "work_function_eV": {"clean": 5.01, "with_it": 5.09}, "d_band_centre_of_the_bonded_atoms_when_clean_eV": -1.77, "largest_move_of_a_slab_atom_Å": 0.19, "wavenumbers_cm-1": "23 26 92 195 267 388", "poses_and_their_eV_above_it_on_the_structures_mesh": [["Si to 2 Ni and 2 Si", 0.0], ["Si to 1 Ni and 2 Si", 0.19], ["Si to 1 Ni and 2 Si; I to 1 Ni", 0.24], ["Si to 2 Ni and 1 Si", 0.4]], "structure_Å": "Si1 0.00 0.00 1.24; I2 0.17 -0.02 3.71; Si(s) -0.20 2.16 0.04; Si(s) -2.06 -0.38 0.06; Ni(s) 1.36 -1.34 -0.01; Ni(s) 1.93 1.14 0.01"}, "run_times": ["a search for a fragment's poses with the learned potential PET-MAD (82 atoms): 212 s on 16 vCPUs (AMD EPYC).", "relaxations with a learned potential, and not DFT (82 atoms): 4 s on one shared H100.", "rev-vdW-DF2 relaxation of a slab, 6 runs (80 to 82 atoms): 40 to 351 s each on 16 vCPUs (AMD EPYC, Intel Xeon).", "rev-vdW-DF2 single point on a slab, with a search for lower electronic states, 3 runs (80 to 82 atoms): 25 to 640 s each on 16 vCPUs (AMD EPYC, Intel Xeon).", "r²SCAN+rVV10 single point on a slab, with a search for lower electronic states, 2 runs (80 to 82 atoms): 143 to 243 s each on 16 vCPUs (AMD EPYC, Intel Xeon).", "optB88-vdW single point on a slab, with a search for lower electronic states, 2 runs (80 to 82 atoms): 48 to 75 s each on 16 vCPUs (AMD EPYC, Intel Xeon).", "RPBE single point on a slab, with a search for lower electronic states, 2 runs (80 to 82 atoms): 28 to 76 s each on 16 vCPUs (AMD EPYC, Intel Xeon).", "rev-vdW-DF2 force constants of an adsorbate by finite differences in the DFT code (82 atoms): 281 s on 16 vCPUs (Intel Xeon)."]}